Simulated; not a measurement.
{"film": "ScSi", "face": "ScSi(010)", "precursor": "Sc(acac)3", "co_reactants": ["SiH3CH3"], "abbreviations": {"Hacac": "acetylacetone (enol), C5H8O2", "acac": "acetylacetonate, C5H7O2"}, "about": "A calculated cycle of thermal atomic layer deposition (ALD), in growth on one face of the film itself, so it says nothing of nucleation on another material. Its values are calculated, and use a measurement only where they say so. The precursor and the process may never have been tried, and volatility wasn't calculated. * marks an adsorbed species, (g) a gas and (s) a solid. Formulas show which atoms are joined, and no multiple bonds.", "caveat": "In rev-vdW-DF2's tests of this slab with Cl, CO and an adatom, a finer k-mesh than the energies' moved an energy of adsorption by up to 0.01 eV (0.6%), a wider cell (where the site was the same) by 0.007 eV (0.3%), and more held layers by 0.02 eV (1.1%), where the percentages are of those energies' mean size. Its low work function can bring the program's warning of density in the vacuum, but 7.5 Å more vacuum moved the energies of HN(CH₃)₂, CH₃ and Br by at most 0.001 eV (0.1% of their binding).", "series": ["Thermal ALD on ScSi(010) with SiH3CH3, in which the metal's precursor changes", "Thermal ALD on ScSi(010) from Sc(acac)3, in which the co-reactant changes", "Thermal ALD from Sc(acac)3 and SiH3CH3, in which the film or its face changes"], "conditions": "Sc(acac)3 at 10 Pa for 2 s, then SiH3CH3 at 100 Pa for 10 s, each followed by 5 s in vacuum.", "method": {"slab": "The slab was cut from the crystal at rev-vdW-DF2's lattice (a = 3.975, b = 9.870, c = 3.658 Å), and is 7.6 Å thick, with its lowest 50% of atoms held and Sc and Si outermost. In rev-vdW-DF2 it had the lowest surface energy of 26 endings of 9 low-index faces that aren't polar, each in its smallest cell, at chemical potentials midway between those of the film's equilibria with its two neighbouring solids.", "dft": "Plane-wave PAW DFT in our DFT code. Each adsorbed fragment and each step was calculated alone on a slab about 11 to 14 Å wide. Learned potentials proposed poses and paths, and rev-vdW-DF2 gave the structures and the adsorbates' harmonic vibrations. r²SCAN+rVV10, optB88-vdW and RPBE are single points on those. optB88-vdW is close kin to rev-vdW-DF2, so their agreement shows little. RPBE has no dispersion, and can leave a molecule unbound on those structures, which acts as a false barrier to its landing, so its kinetics means little for bulky precursors.", "network": "The steps were listed by rule: the loss of each ligand, the scissions of small fragments, chosen transfers of H and of ligands, and the ways to volatile products. A step outside that list may be faster. A metal complex or silane that any of our cycles doses is taken only in the pose in which it lands, even where a step makes it on the face. Some have a form that is lower by 0.2 to about 2 eV, so such a step can be far too slow. A larger ligand breaks down only by the one or two routes that a rough search with the learned potential PET-MAD found easiest, and takes H in one order. That choice matters: for one Ru precursor, adding other cycles' carbon fragments cut the growth 7 to 600 times, and the precursor's own deposition thousands of times.", "rates": "Harmonic transition-state theory, on the adsorbates' own modes less a saddle's lowest, with those under 50 cm⁻¹ raised to that, and ideal gases with their full entropy. There's no tunnelling, and equivalent paths count once. Diffusion and a molecule's landing in its adsorbed state are assumed to have no barrier. An atom joins or leaves a solid, with no barrier, as a bare adatom. On a flat face a lone one usually lies well above the solid, so the last ligand may leave more easily at a real step or island. A metal atom can also do so with one of the face's O, as at a kink, and in a further run with one halogen. Either can give etching, which may or may not be real. Where DFT's layers of a compound film's own elements, or of Al or Zn, gather into islands, atoms also pass straight between those and the solids, which can speed etching as well as growth, though a step's values are a lone adatom's. Other atoms first have to leave theirs.", "simulation": "Our own mean-field rate equations, with 15 sites a nm² and nothing fitted to measurements, ran from the clean face for up to 100 cycles. Residues can go on building up for thousands, so even a growth that isn't marked as still changing may later fall, or stop. By-products never return, one with a metal, Si or B but no C or H leaves no faster than its vapour pressure in that functional allows (where it isn't also a reactant, and the calculated solids and 100 Pa of O2 can make it up; RPBE's is often many powers of ten above the others', and can give false etching), and the face keeps its structure. In a cycle, residues stay on top and block the face, and a solid that their chemical potentials favour is only noted. The precursor was also run by itself, on the steps that all its cycles on this face share, and once more with its metal's carbides, nitrides, oxides and phosphides free to grow and one atomic layer of the film within reach. Any carbon of its own can also become graphite, with no barrier, in a third such run, and in no other. In those three its own O, and its N except on a nitride, are crowded as its other fragments are. No other solid has a surface of its own, so the model can miss the growth of an oxide that ends a real window. The cycles ended sooner only where they repeated exactly, or were very slow to integrate. Any others are marked as still changing if their deposit varied by over 5% plus 0.005 atoms a nm² in the last 30, unless they swing. A swing's mean can depend on the time steps. The metal and each calculated compound of the film's two elements can grow, with no barrier to nucleation or to mixing, though a bare metal atom reaches a compound only through its pure solid, and one atomic layer of the earlier film can react in each cycle, or in the whole of a reactant's run by itself. Many windows rest on that depth. Si or B that nothing takes up stays adsorbed, so its dose limits itself by assumption. Bare foreign adatoms that are under 1e-20 a site name no solid, unless the face also holds islands of them, or bare carbon chains.", "crowding": "A fragment's binding weakens as in DFT's layers of it, or of one with the same two or more atoms other than H, and steeply beyond the densest, which a small cell can make too sharp for a large ligand. Any other, and NH3, is raised by the layer's spreading pressure times its van der Waals footprint, and if it's volatile by at most its binding. Any attraction in DFT's layers is left out, unless single atoms gather into islands. A gas with a calculated vapour pressure counts as volatile above 1e-4 Pa, a sharp switch that can itself start or stop the growth. Only this cycle's own layers lend their curves, so another cycle on this face may crowd the same fragment differently. A molecule that may lie on top of the layer takes almost no room, so one that evaporates slowly can pile up past a layer. A metal complex's saddle is raised as its reactants are, and any other by the mean of its two sides. There are no hydrogen bonds between unlike species, so NH3 and H2O are hindered too much. In 5678 of our rev-vdW-DF2 calculations of a fragment or a saddle in a layer of another, made after this rule was chosen, the mean rise was 0.52 eV, and 0.80 eV by this rule, whose mean error was 0.50 eV (77% of the rises' mean size). 40% of those layers were of O, CO, Cl or F, and 75% on pure metals. A full layer can jam, since a step's products need their whole size in it, which can give a false lack of growth. Growth can be very sensitive to those sizes: making one residue 7% smaller cut one cycle's a hundredfold, and giving fragments that differ only in H their own sizes, in place of one, moved some onsets by over 200 K, in several functionals alike. The model also assumes that H crowds only H, that bare metal atoms crowd only each other, that a co-reactant's own O, N, halogen, Si, B, Al or Zn species crowd only each other (but for O beside a halide or oxide precursor), and that all the rest crowd each other. In DFT's layers those groups do crowd each other. The assumption stands in for a real layer's defects and for reactions on top of it, so the groups' amounts can add up to more than a real face holds. One further run has a single group. Where a layer was calculated in two cells, and its lone fragment binds more strongly in the wider one than in the narrower, that gain is left out, as is any smaller repulsion."}, "checks_against_measurements": ["This model missed our pass mark against published processes (70% of each outcome right, and temperatures within 50 K, better than guessing their median and 75% in order). So did an earlier version, whose cases guided its changes. It ran at its own doses, on flat faces, and is fitted to no case, but wasn't built blind to any. Growth counted, self-limited or not, at any temperature that the paper tried, unless one foreign solid stayed favoured. The figures are rev-vdW-DF2's. Its new cases are too few for a pass. Of 6 processes that grew the metal, it grew it in 3, but all of those are just old cases with one more dose. In 6 that grew an oxide or a nitride, it grew no metal, but nothing else either. For 7 precursors, its temperatures of decomposition were a mean 219 K from the published ones (42% of the absolute temperature; +162 K with its sign), or 120 K (23%; +40 K) if their carbon can become graphite, against 85 K for guessing their median. Many of the published ones are only upper bounds, and one is disputed. On the old cases, which are no test of the changes, it grew the metal in 19 of the 24 that did (RPBE in 4, and rev-vdW-DF2 in 2 if every adsorbate crowds every other), and wrongly in 3 of the 11 that didn't. It was off by 78 K (16%; +58 K) in 18 lowest reported temperatures of growth, against 47 K for guessing, and by 267 K (50%; +255 K) in 8 of decomposition, or 126 K (24%; +37 K) with graphite, against 86 K. Temperatures outside 50 to 650 °C count as those ends, and without graphite 9 of the 15 precursors didn't decompose below 650 °C. Most of the processes that grew the metal burn the ligands of Ru, Rh or Ir, and none confirms the model's growth from a chloride, or of a silicide or an aluminide.", "The model also missed our pass mark on published processes for Co, Cu, Ni, Pt, W and four nitrides, with no silicide or aluminide among them. They were listed beforehand, but the model was then changed after runs on closely related cycles, and a few weren't calculated. In rev-vdW-DF2 it grew the metal in 13 of 15 that did (7 if every adsorbate crowds every other, and 4 in RPBE), though two of those were only a Cu precursor's own decomposition. The count stayed at 13 until more of nitrogen's steps were added, which made it 14, but that came after these results had been seen, so the gain is no test. It grew the metal in just 2 of 12 more that had been set aside as poorer tests. It grew a conducting nitride in 2 of 10 that did, and only from 450 °C. Of 28 that gave an oxide, another nitride or nothing, it wrongly grew the conductor in 11 (4 with that crowding), and nothing in 14. With O₂ or O₃ as the only co-reactant, all 12 processes of Co, Cu, Ni and W really gave oxides, but it gave the metal in 7. It was off by a mean 122 K (23% of the absolute temperature; +89 K with its sign) in 11 lowest reported temperatures of growth, most of all on the nitrides, against 79 K for guessing their median. In 11 temperatures of decomposition, many only bounds and none on Cu or Ni, it was off by 264 K (51%; +264 K), or 135 K (26%; +84 K) with graphite, against 66 K. Those figures count as 650 °C the 2 that didn't grow below that, and the 7 that didn't decompose (1 with graphite).", "Against the tabulated enthalpies of 26 whole reactions of 12 precursors (halides, carbonyls and RuO₄), for each molecule of precursor, the mean absolute error was 1.57 eV (47% of the mean size) in rev-vdW-DF2, 1.59 (47%) in r²SCAN+rVV10, 1.94 (57%) in optB88-vdW and 1.76 (52%) in RPBE. Every one was too far uphill in every method, so the methods' spread doesn't show this error. VASP repeated three of them in all but RPBE, and was a further 0.05 to 0.36 eV uphill (2% to 13% of the error). In rev-vdW-DF2, 93 differences between them of over 0.3 eV (5.1 on average) were 15% off, and 95% had the right sign. So rev-vdW-DF2 missed our pass mark (0.5 eV and 15%). For 3 that burn two precursors' ligands, the mean absolute error was 5.53 eV (8.9% of the mean size) in rev-vdW-DF2, 4.46 (7.1%) in r²SCAN+rVV10, 5.67 (9.1%) in optB88-vdW and 4.88 (7.8%) in RPBE. So rev-vdW-DF2 missed our pass mark (the same).", "Against 15 barriers of small molecules on Ru, Rh, Ir and NiAl, derived from measurements (three are those of functionals that match molecular beams, one of them RPBE), the mean absolute error was 0.41 eV (46% of the mean size) in rev-vdW-DF2, 0.50 (55%) in r²SCAN+rVV10, 0.35 (39%) in optB88-vdW and 0.16 (18%) in RPBE. On average rev-vdW-DF2 put the 7 from the gas 0.56 eV (77%) too low, the 5 splittings on the surface 0.29 eV (31%) too low and the 3 recombinations 0.28 eV (22%) too high. In rev-vdW-DF2, 29 differences between them of over 0.2 eV (0.87 on average) were 58% off, and 86% had the right sign. So rev-vdW-DF2 missed our pass mark (0.2 eV and 25%, with differences under 50% off and 85% right in sign). RPBE met it. Trends between faces are barely tested. No measured case had a halogen, a precursor or a large ligand, or was on Mo or a silicide.", "Against 9 binding energies of H, O and small molecules on Ru, Rh and Ir, derived from measurements, the mean absolute error was 0.33 eV (29% of the mean size) in rev-vdW-DF2, 0.49 (43%) in r²SCAN+rVV10, 0.33 (29%) in optB88-vdW and 0.29 (25%) in RPBE. In rev-vdW-DF2, all of them were too strong. RPBE's error is mostly that of NH₃ and two alkanes, which it binds too weakly or not at all. In rev-vdW-DF2, 7 differences between them of over 0.2 eV (0.61 on average) were 25% off, and 100% had the right sign. So rev-vdW-DF2 missed our pass mark (0.2 eV and 25%, with differences under 50% off and 85% right in sign). Trends between faces are barely tested. No measured case had a halogen, a precursor or a large ligand, or was on Mo or a compound."], "this_network": {"fragments": 89, "steps": {"with a saddle": 121, "with no saddle on their lowest proposed path": 1, "with an estimated top": 3}, "layers": 15}, "how_steps_are_given": "Each functional's list is the reaction energy and the barrier (electronic, in eV), and log10 of the rate constant per second at 200, 300 and 400 °C. All are for the bare face, and count from reactants that lie apart, so crowding changes them. A rate is the constant times each reactant's coverage, and a landing's is for one site at its dose's pressure. The bonds and the prefactor are rev-vdW-DF2's, and the prefactor goes with the electronic barrier at 300 °C. The lists of fastest steps rank only scissions, chosen transfers and desorption, and not additions or most other reverse steps, which may be faster.", "cycle": {"simulation": "rev-vdW-DF2's at 400 °C", "outcome": "no growth of ScSi, with solid SiC favoured", "route": "A closed route for one unit of film, which doesn't run at any useful rate. It's pieced together from the commonest steps in any of that simulation's cycles, with a preference for taking up a co-reactant and for ordinary by-products.", "net": {"reaction": "Sc(acac)3(g) + SiH3CH3(g) → ScSi(s) + 9/4 CH3C(O)CHCCH2(g) + 15/4 CO(g) + 19/4 H2(g) + CH4(g)", "electronic energy, and free energy at 200, 300 and 400 °C with each gas at 1 bar, in eV": {"rev-vdW-DF2": [14.43, 6.31, 4.88, 3.44], "r²SCAN+rVV10": [15.68, 7.57, 6.13, 4.7], "optB88-vdW": [14.46, 6.34, 4.91, 3.47], "RPBE": [12.67, 4.55, 3.12, 1.68]}, "agreement": "The functionals agree on the sign at 300 °C, where they differ by up to 3.01 eV, or 63% of its mean size.", "by_other_methods": {"about": "Enthalpy at 298 K, partly from measurement. The gases and the solid's free atoms are in each method, in Gaussians, with rev-vdW-DF2's vibrations. The atoms condense by their elements' measured enthalpies of sublimation (CRC Handbook, 2000), and a compound forms from its elements in rev-vdW-DF2. It has no spin–orbit coupling, whose lowering of a heavy atom would put deposition further downhill. No rate or simulation uses it. Against the tabulated enthalpies of 12 reductions of gaseous halides and oxides by H₂, the mean absolute error was 0.46 eV (20% of the mean size) in ωB97M-V, 0.55 (23%) in ωB97M(2) and 0.35 (15%) in CCSD(T). So ωB97M-V missed our pass mark (0.5 eV and 15%). On the 26 reactions by which the slabs' methods were checked, the mean absolute error was 0.72 eV (21% of the mean size) in ωB97M-V, 0.85 (25%) in ωB97M(2) and 0.32 (9.4%) in CCSD(T). On the 3 that burn ligands, the mean absolute error was 1.68 eV (2.7% of the mean size) in ωB97M-V, 1.68 (2.7%) in ωB97M(2) and 0.32 (2.1%) in CCSD(T) (on the 1 that gave a value). No scored case had Rh or Ir.", "enthalpy_at_25_°C_eV": {"ωB97M-V": 12.63, "ωB97M(2)": 12.65}}}, "doses": [{"dose": "Sc(acac)3", "sum": "Sc(acac)3(g) + Si* → ScSi(s) + 3 CH2C(O)CHC(CH2)O* + 3 H2(g)", "steps": [{"step": "Sc(acac)3(g) → Sc(acac)3*", "rev-vdW-DF2": [-5.42, 0.0, 3.6, 3.6, 3.6], "r²SCAN+rVV10": [-5.61, 0.0, 3.6, 3.6, 3.6], "optB88-vdW": [-5.84, 0.0, 3.6, 3.6, 3.6], "RPBE": [-2.2, 0.0, 3.6, 3.6, 3.6]}, {"step": "Sc(acac)3* → Sc(CH3C(O)CHC(CH2)O)(acac)2* + H*", "rev-vdW-DF2": [-0.34, 0.74, 6.8, 7.9, 8.8], "r²SCAN+rVV10": [-0.44, 0.74, 6.8, 7.9, 8.8], "optB88-vdW": [-0.41, 0.76, 6.6, 7.7, 8.6], "RPBE": [-0.27, 0.88, 5.3, 6.7, 7.7], "bonds_at_the_saddle": "C–H 1.70 Å", "log10_prefactor": 14.5}, {"step": "Sc(CH3C(O)CHC(CH2)O)(acac)2* → Sc(acac)2* + CH3C(O)CHC(CH2)O*", "rev-vdW-DF2": [-0.99, 0.8, 4.4, 5.9, 6.9], "r²SCAN+rVV10": [-0.99, 0.96, 2.7, 4.5, 5.7], "optB88-vdW": [-0.93, 0.83, 4.1, 5.6, 6.7], "RPBE": [-1.01, 0.62, 6.3, 7.4, 8.2], "bonds_at_the_saddle": "Sc–O 4.12 Å", "log10_prefactor": 12.9}, {"step": "Sc(acac)2* → Sc(CH3C(O)CHC(CH2)O)(acac)* + H*", "rev-vdW-DF2": [-0.4, 0.81, 5.7, 7.0, 7.9], "r²SCAN+rVV10": [-0.47, 0.87, 5.1, 6.5, 7.5], "optB88-vdW": [-0.43, 0.82, 5.7, 7.0, 7.9], "RPBE": [-0.39, 0.89, 4.8, 6.3, 7.3], "bonds_at_the_saddle": "C–H 1.70 Å", "log10_prefactor": 14.1}, {"step": "Sc(CH3C(O)CHC(CH2)O)(acac)* → Sc(acac)* + CH3C(O)CHC(CH2)O*", "note": "Its top isn't a converged saddle, but is held where a learned potential's was.", "rev-vdW-DF2": [1.77, 2.2, -10.4, -6.4, -3.6], "r²SCAN+rVV10": [1.78, 2.45, -13.1, -8.6, -5.5], "optB88-vdW": [1.82, 2.2, -10.4, -6.4, -3.6], "RPBE": [1.51, 2.55, -14.2, -9.5, -6.2], "log10_prefactor": 12.9}, {"step": "Sc(acac)* → Sc(CH3C(O)CHC(CH2)O)* + H*", "rev-vdW-DF2": [0.2, 0.8, 5.5, 6.7, 7.6], "r²SCAN+rVV10": [0.3, 0.91, 4.3, 5.7, 6.8], "optB88-vdW": [0.1, 0.81, 5.4, 6.6, 7.5], "RPBE": [0.79, 0.98, 3.5, 5.1, 6.2], "bonds_at_the_saddle": "C–H 1.58 Å", "log10_prefactor": 13.8}, {"step": "Sc(CH3C(O)CHC(CH2)O)* → Sc* + CH3C(O)CHC(CH2)O*", "rev-vdW-DF2": [1.56, 1.9, -7.1, -3.5, -0.9], "r²SCAN+rVV10": [1.59, 1.96, -7.7, -4.0, -1.3], "optB88-vdW": [1.55, 1.86, -6.7, -3.1, -0.6], "RPBE": [1.14, 1.51, -2.9, 0.0, 2.0], "bonds_at_the_saddle": "Sc–O 4.19 Å", "log10_prefactor": 13.3}, {"step": "CH3C(O)CHC(CH2)O* → CH2C(O)CHC(CH2)O* + H*", "times": "3", "rev-vdW-DF2": [-0.09, 0.77, 5.9, 7.0, 7.8], "r²SCAN+rVV10": [-0.08, 0.84, 5.1, 6.4, 7.3], "optB88-vdW": [-0.13, 0.8, 5.6, 6.8, 7.6], "RPBE": [0.09, 1.03, 3.2, 4.8, 5.9], "bonds_at_the_saddle": "C–H 1.70 Å", "log10_prefactor": 13.8}, {"step": "2 H* → H2*", "times": "3", "rev-vdW-DF2": [0.55, 1.13, 2.1, 4.2, 5.7], "r²SCAN+rVV10": [0.62, 1.21, 1.3, 3.5, 5.1], "optB88-vdW": [0.6, 1.19, 1.5, 3.7, 5.2], "RPBE": [0.55, 1.19, 1.5, 3.7, 5.2], "bonds_at_the_saddle": "H–H 1.36 Å", "log10_prefactor": 14.1}, {"step": "H2* → H2(g)", "times": "3", "rev-vdW-DF2": [0.22, 0.22, 11.9, 12.1, 12.3], "r²SCAN+rVV10": [0.24, 0.24, 11.7, 11.9, 12.1], "optB88-vdW": [0.22, 0.22, 11.8, 12.1, 12.2], "RPBE": [0.05, 0.05, 13.0, 13.1, 13.1], "log10_prefactor": 14.0}, {"step": "Sc* → Sc(s)", "reaction_energy_eV": {"rev-vdW-DF2": -1.38, "r²SCAN+rVV10": -1.45, "optB88-vdW": -1.35, "RPBE": -1.39}}, {"step": "Sc(s) + Si* → ScSi(s)", "reaction_energy_eV": {"rev-vdW-DF2": -1.31, "r²SCAN+rVV10": -1.31, "optB88-vdW": -1.24, "RPBE": -1.1}}]}, {"dose": "SiH3CH3", "sum": "3 CH2C(O)CHC(CH2)O* + SiH3CH3(g) → 9/4 CH3C(O)CHCCH2(g) + 15/4 CO(g) + 7/4 H2(g) + CH4(g) + Si*", "steps": [{"step": "CH2C(O)CHC(CH2)O* → CH2CCHC(CH2)O* + O*", "times": "3/4", "rev-vdW-DF2": [0.09, 1.64, -3.8, -0.9, 1.2], "r²SCAN+rVV10": [0.17, 1.86, -6.0, -2.8, -0.4], "optB88-vdW": [-0.01, 1.6, -3.2, -0.5, 1.5], "RPBE": [0.09, 1.86, -6.0, -2.7, -0.4], "bonds_at_the_saddle": "C–O 1.81 Å", "log10_prefactor": 13.6}, {"step": "CH2CCHC(CH2)O* → CH2C(O)CHCCH* + H*", "times": "3/4", "rev-vdW-DF2": [-0.01, 2.5, 4.2, 5.5], "r²SCAN+rVV10": [0.04, 1.2, 1.1, 3.1, 4.5], "optB88-vdW": [0.06, 1.2, 1.1, 3.1, 4.5], "RPBE": [0.23, 1.35, -0.5, 1.8, 3.4], "bonds_at_the_saddle": "C–H 1.57 Å", "log10_prefactor": 13.7}, {"step": "CH2C(O)CHCCH* → CH2C(O)CHCC* + H*", "times": "3/4", "rev-vdW-DF2": [0.26, 1.1, 3.4, 5.2, 6.5], "r²SCAN+rVV10": [0.2, 1.13, 3.1, 5.0, 6.3], "optB88-vdW": [0.14, 1.01, 4.3, 5.9, 7.1], "RPBE": [0.19, 1.09, 3.5, 5.3, 6.5], "bonds_at_the_saddle": "C–H 1.78 Å", "log10_prefactor": 14.9}, {"step": "CH2C(O)CHCC* → CH2CCHCC* + O*", "times": "3/4", "rev-vdW-DF2": [0.0, 1.35, -0.5, 1.9, 3.6], "r²SCAN+rVV10": [0.09, 1.44, -1.4, 1.2, 3.0], "optB88-vdW": [-0.08, 1.39, -0.9, 1.6, 3.3], "RPBE": [-0.1, 1.56, -2.7, 0.1, 2.1], "bonds_at_the_saddle": "C–O 1.80 Å", "log10_prefactor": 13.8}, {"step": "CH2CCHCC* → CHCCHCC* + H*", "times": "3/4", "rev-vdW-DF2": [0.14, 1.05, 3.7, 5.4, 6.6], "r²SCAN+rVV10": [0.13, 1.13, 2.8, 4.6, 5.9], "optB88-vdW": [0.11, 1.0, 4.1, 5.7, 6.9], "RPBE": [0.18, 1.02, 4.0, 5.6, 6.8], "bonds_at_the_saddle": "C–H 1.74 Å", "log10_prefactor": 14.6}, {"step": "CHCCHCC* → CCCHCC* + H*", "times": "3/4", "rev-vdW-DF2": [0.07, 0.92, 4.6, 6.1, 7.2], "r²SCAN+rVV10": [0.06, 0.99, 3.8, 5.5, 6.6], "optB88-vdW": [0.01, 0.9, 4.8, 6.3, 7.3], "RPBE": [0.04, 0.96, 4.2, 5.7, 6.9], "bonds_at_the_saddle": "C–H 1.80 Å", "log10_prefactor": 14.2}, {"step": "CCCHCC* → CHCC* + C2*", "times": "3/4", "rev-vdW-DF2": [-0.17, 1.14, 1.6, 3.6, 5.1], "r²SCAN+rVV10": [-0.28, 1.15, 1.6, 3.6, 5.1], "optB88-vdW": [-0.17, 1.2, 1.0, 3.1, 4.6], "RPBE": [-0.07, 1.33, -0.4, 2.0, 3.7], "bonds_at_the_saddle": "C–C 1.84 Å", "log10_prefactor": 13.7}, {"step": "SiH3CH3(g) → SiH3CH3*", "rev-vdW-DF2": [-1.1, 0.0, 5.1, 5.0, 5.0], "r²SCAN+rVV10": [-1.18, 0.0, 5.1, 5.0, 5.0], "optB88-vdW": [-1.13, 0.0, 5.1, 5.0, 5.0], "RPBE": [-0.48, 0.0, 5.1, 5.0, 5.0]}, {"step": "SiH3CH3* → SiH2CH3* + H*", "rev-vdW-DF2": [-0.19, 0.18, 11.5, 11.8, 11.9], "r²SCAN+rVV10": [-0.18, 0.23, 11.0, 11.3, 11.6], "optB88-vdW": [-0.23, 0.2, 11.4, 11.6, 11.8], "RPBE": [-0.3, 0.23, 11.1, 11.4, 11.6], "bonds_at_the_saddle": "Si–H 2.10 Å", "log10_prefactor": 13.4}, {"step": "SiH2CH3* → SiHCH3* + H*", "rev-vdW-DF2": [-0.1, 0.29, 10.2, 10.7, 10.9], "r²SCAN+rVV10": [-0.11, 0.33, 9.8, 10.3, 10.6], "optB88-vdW": [-0.06, 0.37, 9.4, 10.0, 10.3], "RPBE": [0.11, 0.43, 8.8, 9.4, 9.9], "bonds_at_the_saddle": "Si–H 2.17 Å", "log10_prefactor": 13.2}, {"step": "SiHCH3* → SiCH3* + H*", "rev-vdW-DF2": [-0.17, 0.44, 8.7, 9.4, 9.9], "r²SCAN+rVV10": [-0.21, 0.49, 8.2, 9.0, 9.6], "optB88-vdW": [-0.18, 0.47, 8.4, 9.2, 9.7], "RPBE": [-0.14, 0.54, 7.6, 8.5, 9.2], "bonds_at_the_saddle": "Si–H 2.40 Å", "log10_prefactor": 13.3}, {"step": "CHCC* → C2* + CH*", "times": "3/4", "rev-vdW-DF2": [0.28, 1.37, -1.5, 1.0, 2.7], "r²SCAN+rVV10": [0.22, 1.41, -1.9, 0.6, 2.4], "optB88-vdW": [0.27, 1.41, -1.9, 0.6, 2.4], "RPBE": [0.32, 1.49, -2.7, -0.1, 1.8], "bonds_at_the_saddle": "C–C 2.10 Å", "log10_prefactor": 13.0}, {"step": "C2* → 2 C*", "times": "3/2", "rev-vdW-DF2": [1.3, 2.56, -14.0, -9.3, -6.0], "r²SCAN+rVV10": [1.4, 2.66, -15.1, -10.2, -6.8], "optB88-vdW": [1.31, 2.5, -13.4, -8.8, -5.6], "RPBE": [1.6, 2.55, -13.9, -9.2, -5.9], "bonds_at_the_saddle": "C–C 2.31 Å", "log10_prefactor": 13.2}, {"step": "CH* → C* + H*", "times": "3/4", "rev-vdW-DF2": [0.51, 1.23, 0.9, 3.0, 4.5], "r²SCAN+rVV10": [0.59, 1.33, -0.1, 2.2, 3.8], "optB88-vdW": [0.5, 1.21, 1.2, 3.2, 4.7], "RPBE": [0.7, 1.29, 0.3, 2.5, 4.1], "bonds_at_the_saddle": "C–H 1.84 Å", "log10_prefactor": 13.8}, {"step": "CH2C(O)CHC(CH2)O* + H* → CH3C(O)CHC(CH2)O*", "times": "9/4", "rev-vdW-DF2": [0.09, 0.86, 4.1, 5.6, 6.8], "r²SCAN+rVV10": [0.08, 0.93, 3.3, 5.0, 6.2], "optB88-vdW": [0.13, 0.93, 3.3, 5.0, 6.2], "RPBE": [-0.09, 0.94, 3.2, 4.9, 6.2], "bonds_at_the_saddle": "C–H 1.70 Å", "log10_prefactor": 13.2}, {"step": "CH3C(O)CHC(CH2)O* → CH3C(O)CHCCH2* + O*", "times": "9/4", "rev-vdW-DF2": [-0.09, 1.23, 0.2, 2.4, 3.9], "r²SCAN+rVV10": [0.0, 1.3, -0.6, 1.7, 3.4], "optB88-vdW": [-0.17, 1.28, -0.3, 1.9, 3.5], "RPBE": [-0.14, 1.56, -3.3, -0.5, 1.5], "bonds_at_the_saddle": "C–O 1.73 Å", "log10_prefactor": 13.2}, {"step": "CH3C(O)CHCCH2* → CH3C(O)CHCCH2(g)", "times": "9/4", "rev-vdW-DF2": [3.72, 3.72, -19.8, -13.1, -8.3], "r²SCAN+rVV10": [3.95, 3.95, -22.3, -15.1, -10.0], "optB88-vdW": [3.85, 3.85, -21.2, -14.2, -9.3], "RPBE": [2.54, 2.54, -7.3, -2.7, 0.5], "log10_prefactor": 19.6}, {"step": "SiCH3* + H* → CH4* + Si*", "note": "Its top isn't a converged saddle, but is held where a learned potential's was.", "rev-vdW-DF2": [-0.34, 2.0, 4.0, 5.4], "r²SCAN+rVV10": [-0.41, 1.9, 3.9, 5.4], "optB88-vdW": [-0.33, 1.13, 1.4, 3.5, 5.0], "RPBE": [-0.58, 1.9, 3.9, 5.3], "log10_prefactor": 13.4}, {"step": "CH4* → CH4(g)", "rev-vdW-DF2": [0.26, 0.26, 11.2, 11.5, 11.6], "r²SCAN+rVV10": [0.29, 0.29, 10.8, 11.1, 11.4], "optB88-vdW": [0.29, 0.29, 10.8, 11.2, 11.4], "RPBE": [-0.05, 0.0, 13.0, 13.1, 13.1], "log10_prefactor": 13.7}, {"step": "C* + O* → CO*", "times": "15/4", "rev-vdW-DF2": [0.41, 1.06, 1.9, 3.9, 5.2], "r²SCAN+rVV10": [0.43, 1.7, 3.7, 5.0], "optB88-vdW": [0.49, 1.05, 2.0, 3.9, 5.3], "RPBE": [0.2, 0.97, 2.8, 4.6, 5.9], "bonds_at_the_saddle": "C–O 1.99 Å", "log10_prefactor": 13.2}, {"step": "CO* → CO(g)", "times": "15/4", "rev-vdW-DF2": [1.67, 1.67, -1.0, 1.9, 4.0], "r²SCAN+rVV10": [1.74, 1.74, -1.8, 1.3, 3.5], "optB88-vdW": [1.69, 1.69, -1.3, 1.8, 3.9], "RPBE": [1.16, 1.16, 4.4, 6.4, 7.8], "log10_prefactor": 16.6}, {"step": "2 H* → H2*", "times": "7/4", "values": "as above"}, {"step": "H2* → H2(g)", "times": "7/4", "values": "as above"}]}]}, "competing_reactions": {"fastest_steps_of_each_reactant_and_ligand": {"Sc(acac)3*": [{"step": "Sc(acac)3* → Sc(CH3C(O)CHC(CH2)O)(acac)2* + H*", "values": "as above"}, {"step": "Sc(acac)3* → Sc(acac)2* + acac*", "rev-vdW-DF2": [-0.85, 0.88, 4.7, 6.4, 7.5], "r²SCAN+rVV10": [-0.88, 1.04, 3.1, 5.0, 6.4], "optB88-vdW": [-0.78, 0.9, 4.6, 6.2, 7.4], "RPBE": [-0.73, 0.71, 6.6, 7.9, 8.8], "bonds_at_the_saddle": "Sc–O 3.80 Å", "log10_prefactor": 14.1}, {"step": "Sc(acac)3* + H* → Sc(acac)2* + Hacac*", "rev-vdW-DF2": [-0.1, -14.8, -9.9, -6.4], "r²SCAN+rVV10": [-0.08, 2.81, -16.6, -11.3, -7.6], "optB88-vdW": [0.04, 2.78, -16.3, -11.1, -7.4], "RPBE": [0.09, 2.8, -16.5, -11.3, -7.6], "bonds_at_the_saddle": "Sc–O 4.11 Å, O–H 1.32 Å", "log10_prefactor": 13.4}, {"step": "Sc(acac)3* → Sc(acac)3(g)", "rev-vdW-DF2": [5.42, 5.42, -36.0, -25.8, -18.7], "r²SCAN+rVV10": [5.61, 5.61, -38.0, -27.4, -20.1], "optB88-vdW": [5.84, 5.84, -40.5, -29.5, -21.8], "RPBE": [2.2, 2.2, -1.7, 2.5, 5.4], "log10_prefactor": 21.8}], "SiH3CH3*": [{"step": "SiH3CH3* → SiH2CH3* + H*", "values": "as above"}, {"step": "SiH3CH3* → SiH3* + CH3*", "rev-vdW-DF2": [0.02, 0.59, 7.2, 8.3, 9.0], "r²SCAN+rVV10": [0.03, 0.64, 6.8, 7.9, 8.7], "optB88-vdW": [-0.04, 0.54, 7.8, 8.7, 9.4], "RPBE": [-0.01, 0.61, 7.1, 8.1, 8.9], "bonds_at_the_saddle": "C–Si 2.75 Å", "log10_prefactor": 13.5}, {"step": "SiH3CH3* → SiH3CH3(g)", "rev-vdW-DF2": [1.1, 1.1, 4.4, 6.4, 7.7], "r²SCAN+rVV10": [1.18, 1.18, 3.6, 5.7, 7.2], "optB88-vdW": [1.13, 1.13, 4.1, 6.1, 7.5], "RPBE": [0.48, 0.48, 11.0, 11.9, 12.4], "log10_prefactor": 16.0}], "acac*": [{"step": "acac* → CH3C(O)CHC(CH2)O* + H*", "rev-vdW-DF2": [-0.48, 0.62, 7.4, 8.3, 9.0], "r²SCAN+rVV10": [-0.55, 0.7, 6.5, 7.6, 8.4], "optB88-vdW": [-0.56, 0.6, 7.6, 8.5, 9.1], "RPBE": [-0.55, 0.67, 6.8, 7.8, 8.6], "bonds_at_the_saddle": "C–H 1.61 Å", "log10_prefactor": 13.7}]}, "the_precursor_alone": {"about": "One dose and purge of the precursor on the clean face at 400 °C, in rev-vdW-DF2's simulation.", "gases_given_off_less_taken_up_per_nm2": {"H2(g)": 1.6, "Sc(acac)3(g)": -1.0}, "left_on_each_nm2": {"Sc(CH3C(O)CHC(CH2)O)(acac)*": 1.0, "CH2C(O)CHC(CH2)O*": 1.0}, "one_of_its_routes": "Sc(acac)3(g) → Sc(CH3C(O)CHC(CH2)O)(acac)* + CH2C(O)CHC(CH2)O* + 3/2 H2(g)", "steps": [{"step": "Sc(acac)3(g) → Sc(acac)3*", "values": "as above"}, {"step": "Sc(acac)3* → Sc(CH3C(O)CHC(CH2)O)(acac)2* + H*", "values": "as above"}, {"step": "Sc(CH3C(O)CHC(CH2)O)(acac)2* → Sc(acac)2* + CH3C(O)CHC(CH2)O*", "values": "as above"}, {"step": "Sc(acac)2* → Sc(CH3C(O)CHC(CH2)O)(acac)* + H*", "values": "as above"}, {"step": "CH3C(O)CHC(CH2)O* → CH2C(O)CHC(CH2)O* + H*", "values": "as above"}, {"step": "2 H* → H2*", "times": "3/2", "values": "as above"}, {"step": "H2* → H2(g)", "times": "3/2", "values": "as above"}]}, "by_thermodynamics": {"about": "Each reactant's most favourable overall reaction by itself or with the film, whatever its rate, among the calculated solids and this network's gases, by rev-vdW-DF2's free energy at 300 °C.", "Sc(acac)3": {"reaction": "27/2 ScSi(s) + Sc(acac)3(g) → 2 Sc2O3(s) + 21/2 ScH2(s) + 27/2 SiC(s) + 3/2 C(s)", "electronic energy, and free energy at 200, 300 and 400 °C with each gas at 1 bar, in eV": {"rev-vdW-DF2": [-24.9, -23.74, -23.03, -22.34], "r²SCAN+rVV10": [-27.72, -26.56, -25.86, -25.16], "optB88-vdW": [-27.28, -26.12, -25.41, -24.72], "RPBE": [-14.41, -13.25, -12.54, -11.85]}, "agreement": "The functionals agree on the sign at 300 °C, where they differ by up to 13.32 eV, or 61% of its mean size."}, "SiH3CH3": {"reaction": "SiH3CH3(g) → SiC(s) + 3 H2(g)", "electronic energy, and free energy at 200, 300 and 400 °C with each gas at 1 bar, in eV": {"rev-vdW-DF2": [-0.01, -1.2, -1.38, -1.57], "r²SCAN+rVV10": [0.08, -1.11, -1.29, -1.48], "optB88-vdW": [0.03, -1.17, -1.35, -1.53], "RPBE": [0.6, -0.59, -0.77, -0.96]}, "agreement": "The functionals agree on the sign at 300 °C, where they differ by up to 0.61 eV, or 51% of its mean size."}}, "decomposition_in_the_gas": {"method": "Single points in Gaussian bases in our DFT code, on PBE0-D3(BJ) structures, for the single steps that a search with the learned potential OrbMol-v2 found likeliest. Saddles have transition-state theory's rates, and bonds that break without one a ceiling, from rejoining at every collision. The rates are for 10 Pa of the vapour in 100 Pa of N2, and are forward ones alone, so less is lost where the products rejoin. Surfaces, chains and routes of several steps aren't counted, and can be far faster. Against 5 measured rates of silanes' and aluminium alkyls' eliminations at high pressure, the rates were off by a mean factor of 18.1 in ωB97M-V, 19.8 in PBE0-D3(BJ) and 86.0 in r²SCAN-D4. As free-energy barriers, in ωB97M-V, 8 differences between them of over 0.2 eV (0.68 on average) were 29% off, and 100% had the right sign. So ωB97M-V missed our pass mark (tenfold, with differences under 50% off and 85% right in sign). No transition metal's rate was checked, nor the slowing at low pressure. These rates aren't in the simulation.", "Sc(acac)3": {"fastest_at_400_°C": "Sc(acac)3 → Sc(CH3C(O)CHC(CH2)O)(acac) + Hacac", "log10 of a ceiling on the calculated channels' forward rate per second at 200, 300 and 400 °C": {"ωB97M-V": [-12.7, -7.0, -3.0], "PBE0-D3(BJ)": [-10.7, -5.3, -1.6], "r²SCAN-D4": [-11.4, -6.0, -2.1], "ωB97M(2)": [-13.0, -7.3, -3.2]}}, "SiH3CH3": {"fastest_at_400_°C": "SiH3CH3 → SiHCH3 + H2", "doubts": ["This molecule is one of the check's. At 915 °C and high pressure, ωB97M-V's rate for single molecules is 1.8 times too slow."], "log10 of the calculated channels' forward rate per second at 200, 300 and 400 °C": {"ωB97M-V": [-14.1, -9.2, -5.7], "PBE0-D3(BJ)": [-12.9, -8.2, -4.9], "r²SCAN-D4": [-12.6, -7.9, -4.7], "ωB97M(2)": [-15.1, -10.0, -6.4], "CCSD(T)": [-14.6, -9.5, -6.0]}}}}, "simulated_growth": {"about": "Simulated every 25 °C. Growth is the metal's atoms a nm² in the last cycle, and counts from 0.15. It's unlimited, as in chemical vapour deposition, if it's over 30 or if a dose of the precursor by itself still deposits over a quarter as much after 200 to 1,900 s of it, on the shared steps, which lack any traps or routes that this cycle's add. That deposit may then still be changing, by tenfold or more. What one reactant deposits otherwise is named at about that share, and etching is a net loss of the metal. Such rates assume an endless supply of gas. Self-limited growth needn't be saturated, since the cycle may clear the residues that stop a reactant by itself. A window is where growth is self-limited, the metal's share of the deposit is within 9 at.% of the film's, the precursor doesn't go on depositing with its residues, and no foreign solid is named. One is named only if it's favoured at the end of every dose (in unlimited growth, of the precursor's), among the elements and the incomplete set of compounds, nearly all binary, that were calculated. The face also has to hold over one atom a nm² of each of its foreign elements, even if only in whole ligands, so a solid may be favoured within a window too. Of several, the one that gains most for each of its atoms is named, though another may be more stable. All four functionals put every checked deposition from a halide, a carbonyl or RuO4 too far uphill, by about half of its enthalpy's mean size, so a lack of growth, or etching, may be false even where they agree.", "doubt": "As the precursor lands, a ligand already lets go of much of its hold on the metal, so its binding includes that, and its first barriers aren't those of the whole molecule. Whether a search finds such a form is partly chance, and can make similar precursors' binding differ by over 2 eV. The precursor's carbon has no sink in the model's main runs, so any that stays shuts the face, and limits the growth by assumption. A lack of deposition by the precursor alone, or a window's upper end, is therefore no sign that it's stable. In the other limit, if its carbon can also become graphite with no barrier, which may be too easy, the precursor alone still stops up to 650 °C in rev-vdW-DF2. Other residues, or fragments that don't reach bare C, can still shut the face, so that is no sign of stability either.", "rev-vdW-DF2": {"outcomes": {"50 to 100 °C": "no growth of ScSi, with solid C favoured", "125 to 275 °C": "no growth of ScSi, with solid SiC favoured", "300 to 350 °C": "no growth of ScSi, with solid C favoured", "375 to 650 °C": "no growth of ScSi, with solid SiC favoured"}, "°C": [100, 150, 200, 250, 300, 350, 400], "Sc in a cycle": [0, 0, 0, 0, 0, 0, 0], "Si in a cycle": [0, 0, 0, 0, 0, 0, 0], "Sc from the precursor alone, with no sink for its carbon": [0, 0, 0, 0, 0, 0, 0], "Sc from the precursor alone, if its residues can form solids, and its carbon graphite, with no barrier": [0, 0, 0, 0, 0, 0, 0], "C left in broken ligands by its first dose": [10, 10, 10, 10, 10, 10, 10], "at_400_°C_where_the_cycles_give_no_growth": {"left_on_each_nm2": {"Si*": 18, "O*": 1.0, "Sc(CH3C(O)CHC(CH2)O)(acac)*": 1.0, "CCCC*": 0.99}, "most_limiting_step": "Sc(CH3C(O)CHC(CH2)O)* → Sc* + CH3C(O)CHC(CH2)O*, in the dose and purge of SiH3CH3. Its barrier on the bare face is 1.90 eV. Made ten times faster both ways, it raises the growth a few cycles later from 0.00012 to 0.00052, the most of 21 tried that pile up no residue. Over the last 20 of 200 more cycles the mean growth is 0.00093 with that haste, and 0.00042 without. It makes a bare adatom, which real growth may not need."}}, "r²SCAN+rVV10": {"outcomes": {"50 °C": "no growth of ScSi, with solid SiC favoured", "75 to 100 °C": "no growth of ScSi, with solid C favoured", "125 to 650 °C": "no growth of ScSi, with solid SiC favoured"}, "°C": [100, 150, 200, 250, 300, 350, 400], "Sc in a cycle": [0, 0, 0, 0, 0, 0, 0], "Si in a cycle": [0, 0, 0, 0, 0, 0, 0], "Sc from the precursor alone, with no sink for its carbon": [0, 0, 0, 0, 0, 0, 0], "Sc from the precursor alone, if its residues can form solids, and its carbon graphite, with no barrier": [0, 0, 0, 0, 0, 0, 0], "C left in broken ligands by its first dose": [10, 10, 10, 10, 10, 10, 10], "at_400_°C_where_the_cycles_give_no_growth": {"left_on_each_nm2": {"Si*": 17, "Sc(CH3C(O)CHC(CH2)O)(acac)*": 1.0, "CH2C(O)CHC(CH2)O*": 0.94, "O*": 0.12}}}, "optB88-vdW": {"outcomes": {"50 to 100 °C": "no growth of ScSi, with solid C favoured", "125 to 275 °C": "no growth of ScSi, with solid SiC favoured", "300 to 350 °C": "no growth of ScSi, with solid C favoured", "375 to 650 °C": "no growth of ScSi, with solid SiC favoured"}, "°C": [100, 150, 200, 250, 300, 350, 400], "Sc in a cycle": [0, 0, 0, 0, 0, 0, 0], "Si in a cycle": [0, 0, 0, 0, 0, 0, 0], "Sc from the precursor alone, with no sink for its carbon": [0, 0, 0, 0, 0, 0, 0], "Sc from the precursor alone, if its residues can form solids, and its carbon graphite, with no barrier": [0, 0, 0, 0, 0, 0, 0], "C left in broken ligands by its first dose": [10, 10, 10, 10, 10, 10, 10], "at_400_°C_where_the_cycles_give_no_growth": {"left_on_each_nm2": {"Si*": 17, "Sc(CH3C(O)CHC(CH2)O)(acac)*": 1.0, "O*": 0.6, "CCCC*": 0.57}, "most_limiting_step": "2 H* → H2*, in the dose and purge of SiH3CH3. Its barrier on the bare face is 1.19 eV. Made ten times faster both ways, it raises the growth a few cycles later from 1.3e-08 to 9.6e-08, the most of 36 tried that pile up no residue. Over the last 20 of 200 more cycles the mean growth is 2.3e-07 with that haste, and 3.9e-08 without."}}, "RPBE": {"outcomes": {"50 to 200 °C": "no growth of ScSi, with solid C favoured", "225 to 250 °C": "no growth of ScSi, with solid SiC favoured", "275 to 325 °C": "no growth of ScSi, with solid C favoured", "350 to 650 °C": "no growth of ScSi, with solid SiC favoured"}, "°C": [100, 150, 200, 250, 300, 350, 400], "Sc in a cycle": [0, 0, 0, 0, 0, 0, 0], "Si in a cycle": [0, 0, 0, 0, 0, 0, 0], "Sc from the precursor alone, with no sink for its carbon": [0, 0, 0, 0, 0, 0, 0], "Sc from the precursor alone, if its residues can form solids, and its carbon graphite, with no barrier": [0, 0, 0, 0, 0, 0, 0], "still_changing_in_the_last_cycle": "550 °C", "C left in broken ligands by its first dose": [10, 10, 10, 10, 10, 9.9, 9.3], "at_400_°C_where_the_cycles_give_no_growth": {"left_on_each_nm2": {"Si*": 16, "O*": 1.1, "Sc(CH3C(O)CHC(CH2)O)(acac)*": 1.0, "CCCC*": 0.93}, "most_limiting_step": "Sc(CH3C(O)CHC(CH2)O)(acac)* → Sc(acac)* + CH3C(O)CHC(CH2)O*, in the dose and purge of SiH3CH3. Its barrier on the bare face is 2.55 eV. Made ten times faster both ways, it raises the growth a few cycles later from 1.3e-05 to 0.00013, the most of 1 tried that pile up no residue. Over the last 20 of 200 more cycles the mean growth is 0.00013 with that haste, and 1.3e-05 without."}}, "rev-vdW-DF2, if every adsorbate crowds every other": {"50 to 125 °C": "no growth of ScSi, with solid Sc2O3 favoured", "150 to 200 °C": "no growth of ScSi, with solid C favoured", "225 to 525 °C": "no growth of ScSi, with solid SiC favoured", "550 to 600 °C": "no growth of ScSi, with solid Sc2O3 favoured", "625 to 650 °C": "no growth of ScSi"}}, "one_simulated_cycle": {"about": "Cycle 100 of rev-vdW-DF2's simulation at 400 °C, on each nm². Only the largest amounts are given.", "doses": [{"dose": "Sc(acac)3", "gases_given_off_less_taken_up": {}, "left_after_its_purge": {"Si*": 18, "O*": 1.0, "Sc(CH3C(O)CHC(CH2)O)(acac)*": 1.0, "CCCC*": 0.99}, "change_in_solids": {}}, {"dose": "SiH3CH3", "gases_given_off_less_taken_up": {}, "left_after_its_purge": {"Si*": 18, "O*": 1.0, "Sc(CH3C(O)CHC(CH2)O)(acac)*": 1.0, "CCCC*": 0.99}, "change_in_solids": {}}]}, "simulated_window_up_to_400_°C": {"rev-vdW-DF2": "none", "r²SCAN+rVV10": "none", "optB88-vdW": "none", "RPBE": "none", "agreement": "No functional has one.", "rev-vdW-DF2, if every adsorbate crowds every other": "none"}}